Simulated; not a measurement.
{"formula": "BaMn2Sb2", "space_group": "I4/mmm", "property": "sound speeds, the Debye temperature, and rough estimates of the thermal conductivity", "method": {"name": "Christoffel's equation for sound, starting from the crystal as relaxed in vdW-DF-cx", "program": "VASP 6.6.1", "run_in": "vdW-DF-cx", "by_quantity": ["Debye temperature, longitudinal speed of sound, transverse speed of sound: vdW-DF-cx, from the elastic constants"], "in_general": "The elastic constants, from strained cells in the ground state's own method, give the speeds and the Debye temperature. Cahill's model gives the conductivity of a glass, and Slack's formula a rough one for the crystal, with no scattering calculated and the anharmonicity guessed from Poisson's ratio. In our test on 51 measured crystals, with r²SCAN's elastic constants, Slack's was typically off by a factor of 2.6, either way. The ground state's own program gives the stresses. Our own scripts fit the elastic constants to them, and apply the published formulas."}, "values": {"longitudinal_sound_speed_of_a_polycrystal_in_km/s": 3.4, "shear_sound_speed_of_a_polycrystal_in_km/s": 1.87, "Debye_mean_of_the_sound_speeds_in_km/s": 2.08, "highest_sound_speed_in_any_direction_in_km/s": 3.58, "lowest_sound_speed_in_any_direction_in_km/s": 1.52, "acoustic_impedance_of_a_polycrystal_in_MRayl": 21.6, "Debye_temperature_from_the_elastic_constants_in_K": 209, "least_lattice_thermal_conductivity_at_300_K_by_Cahill's_model_in_W/(m_K)": 0.44, "lattice_thermal_conductivity_at_300_K_by_Slack's_formula_in_W/(m_K)": null}, "structure": {"cell": {"a": 4.314, "c": 13.813}, "sites": [["Ba", "2a", 0, 0, 0], ["Mn", "4d", 0, 0.5, 0.25], ["Sb", "4e", 0, 0, 0.3643]], "relaxed_in": "vdW-DF-cx", "starting_structure": "a calculated one from the Materials Project"}, "notes_on_the_results": {"notes": ["Sound, from the elastic constants by VASP's vdW-DF-cx: in a polycrystal 3.40 km/s lengthwise and 1.87 in shear, from a bulk modulus of 43.7 GPa, a shear modulus of 22.2 GPa and a density of 6.34 g/cm³. Its acoustic impedance is 21.6 MRayl.", "The three waves' speeds in km/s are 3.58, 2.04 and 1.98 along a; 2.89, 1.98 and 1.98 along c. Over all directions they range from 1.52 to 3.58.", "Debye temperature: 209 K, from a mean speed of 2.08 km/s, which is over the single crystal's directions and weights the slowest waves most.", "Cahill's model gives 0.44 W/(m K) at 300 K for the conductivity that its lattice would have as a glass, which is roughly the least that it could have.", "In vdW-DF-cx it is a metal, whose electrons carry and scatter heat, so Slack's estimate is left out."]}, "run_times": {"this_calculation": ["The learned potential PET-OMat, finite-difference Hessian to precondition DFT's relaxation, 5 runs (5 atoms): 11 to 12 s each on 4 vCPUs (AMD EPYC), summing to 57 s.", "VASP, vdW-DF-cx relaxation in a fixed cell for the elastic constants, 5 runs (5 atoms, 16×16×16 k-mesh, spin-polarised): from 13 min (2 steps) to 2.5 h (4 steps) on 16 vCPUs, summing to 6.8 h.", "Together these used 109 vCPU-hours."]}}